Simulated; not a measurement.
{"formula": "Rb2NaBAs2", "space_group": "C2/m", "property": "refractive index and optical absorption", "method": {"name": "r²SCAN+rVV10 by independent particles, moved to HSE06's gap, without excitons, local fields, phonons or spin–orbit coupling", "program": "dft", "known_error": "In our tests on 54 crystals with direct gaps over 1.2 eV, it missed the refractive index measured below the gap by 3% on average, while Abbe numbers were about a quarter too high, and absorption near the edge was often only half the measured."}, "notes": ["Local fields, which are strong in a molecule or a molecular ion, would lower the index most along its bonds, and can halve the birefringence.", "The onsets share the error of HSE06's gap. In our tests on 150 semiconductors to which it gave 1 to 4 eV, HSE06 missed the measured gap by 0.3 eV on average, and was up to about 1 eV too narrow in ionic ones.", "The remaining notes are on the crystal's structure and ground state.", "The gap in r²SCAN+rVV10 is typically 20 to 30% too narrow, by our tests."], "values": {"refractive_index_at_long_wavelengths": 2.25, "electronic_permittivity": 5.08, "refractive_index_at_589_nm": 2.59, "refractive_index_at_589_nm_by_polarisation": {"along b": 2.14, "nearly perpendicular to the ab plane": 2.7, "at 7° from a": 2.87}, "birefringence_at_long_wavelengths": 0.43, "birefringence_at_589_nm": 0.739, "abbe_number": null, "onset_of_direct_absorption_at_1_per_μm_eV": 2.57, "onset_above_band_gap_eV": 0.44, "onset_of_direct_absorption_at_10_per_μm_eV": 2.72, "direct_absorption_at_589_nm_per_μm": 0, "efficiency_of_an_ideal_solar_cell_0.5_μm_thick_by_direct_absorption_percent": 10.9}, "structure": {"cell": {"a": 12.77, "b": 5.239, "c": 12.745, "beta": 120.02}, "sites": [["Rb", "4i", 0.3222, 0, 0.4061], ["Rb", "4i", 0.4904, 0, 0.8268], ["Na", "4i", 0.2067, 0, 0.8706], ["B", "2a", 0, 0, 0], ["B", "2c", 0, 0, 0.5], ["As", "4i", 0.0215, 0, 0.3653], ["As", "4i", 0.169, 0, 0.0863]], "relaxed_in": "r²SCAN+rVV10", "starting_structure": "a calculated one from the Alexandria database"}, "ground_state": {"method": "r²SCAN+rVV10", "program": "dft", "energy_above_hull_meV_per_atom": 18, "magnetic_order": "none"}, "notes_on_the_results": {"notes": ["Every transition is moved up by 0.31 eV, which makes the least direct gap 2.23 eV, as in HSE06. The band gap in HSE06 is 2.13 eV, and without phonons nothing is absorbed between the two.", "The transition across r²SCAN+rVV10's least direct gap, at Γ, is forbidden or nearly so: its Kane energy 2|p|²/m is under 0.01 eV. The first transition at that point whose mean Kane energy is 1 eV or more lies 1.01 eV higher.", "Direct absorption that is under 1 per μm, but can still matter in a thick piece, begins at the least direct gap of 2.23 eV.", "Some polarisation reaches 1 per μm at 2.38 eV, and at 2.62 eV all of them do, a spread of 0.24 eV. The first polarisation lies along b and the last at 14° from a, 90° apart. In between, the strongest absorption falls back to 1.4 per μm, at 2.56 eV.", "Up to 9 eV, the mean ε₂, smoothed by 0.1 eV, has peaks of 8.1 at 3.3 eV, 4.4 at 5.6 eV and 4.2 at 7.3 eV.", "The mean index rises by 0.5356 from 656 to 486 nm, for an Abbe number of 3.0, which doesn't count, since the crystal absorbs at or near those wavelengths.", "Sunlight (AM1.5G) offers 12.0 mA/cm² above the band gap of 2.13 eV, of which a film 500 nm thick on a mirror, with no reflection at its front, absorbs 6.5 by direct transitions. With only the radiative loss of a perfect absorber with that gap, a film's efficiency would be 10.9%."]}, "run_times": {"this_property": ["HSE06 single point with band energies (12 atoms, 30 k-points, bands at 4 k-points): 21 s on 16 vCPUs (Intel Xeon).", "r²SCAN+rVV10 single point with independent-particle optics (12 atoms, 48 k-points, 24-point k-mesh for the optics, 125 bands, k·p interpolation between the k-points): 1.7 min on 4 vCPUs (Intel Xeon).", "r²SCAN+rVV10 single point with independent-particle optics (12 atoms, 48 k-points, 1 k-point for the optics, 24 empty bands): 64 s on 4 vCPUs (Intel Xeon).", "Together these used 17 vCPU-minutes."]}}